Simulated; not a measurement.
{"formula": "Pd12Au3Bi", "space_group": "P4/mmm", "property": "magnetic ground state among collinear orders", "method": {"name": "r²SCAN", "program": "dft", "known_error": "On metals with no moment on V to Ni or in an f shell in our tests, it told rightly whether a magnet has a net moment or is an antiferromagnet in 4 of 7, gave moments to 7 of 18 that have no magnetic order, and made weak magnets' moments several times too large. Its competing phases and elements may have used any of our builds. Put on one zero, their energies agreed within 0.13 meV per atom in nine of ten, but about one magnetic run in fifty ended in another state."}, "notes": ["The moments are spins alone, and a site's is that within a sphere whose radius is about 0.4 of its atom's shortest bond.", "A label such as Pd1 counts that element's sites, in the structure's order.", "The values with spin–orbit coupling rest on a further run, with no atom moved and the spins started along c. All the others leave it out."], "caution": "Some of these results are doubtful; see the notes after them.", "values": {"magnetic_order": "ferromagnetic", "kind_of_order_is_decided_in_this_method": false, "net_moment_μB_per_formula_unit": 1.1, "magnetisation_T": 0.05, "site_moments_μB": {"Pd1": 0.19, "Pd3": 0.08, "Pd4": 0.16}, "spin_polarisation_at_fermi_level_percent": -16, "with_spin_orbit": {"sizes_of_spin_moments_μB": {"Pd": {"from": 0.02, "to": 0.21}}, "net_spin_moment_μB_per_formula_unit": 1.21}, "without_it_on_the_same_k_points": {"sizes_of_spin_moments_μB": {"Pd": {"from": 0.02, "to": 0.25}}, "net_spin_moment_μB_per_formula_unit": 1.48}}, "structure": {"cell": {"a": 4.018, "c": 15.796}, "sites": [["Pd", "1a", 0, 0, 0], ["Pd", "1b", 0, 0, 0.5], ["Pd", "2g", 0, 0, 0.2456], ["Pd", "4i", 0, 0.5, 0.1226], ["Pd", "4i", 0, 0.5, 0.3701], ["Au", "1c", 0.5, 0.5, 0], ["Au", "2h", 0.5, 0.5, 0.2456], ["Bi", "1d", 0.5, 0.5, 0.5]], "relaxed_in": "r²SCAN", "starting_structure": "a calculated one from the Alexandria database"}, "ground_state": {"method": "r²SCAN", "program": "dft", "energy_above_hull_meV_per_atom": 13}, "notes_on_the_results": {"notes": ["The polarisation is averaged over about 0.1 eV, and is negative since it favours the minority spin.", "The magnetic order is undecided, since the lowest states are too close to rank with confidence. One of them has no moments, and the values are for another. DFT often gives a metal weak moments that the real one lacks, so this one's may not be real.", "This is the lowest state found from 11 collinear starts. With the full k-points, and relaxed only where that promised a gain, the best other state, which has no moments, lies 0.4 meV per magnetic atom higher. The atoms that count as magnetic here are 5/12 of the Pd.", "Its states at the Fermi level have no value with spin–orbit coupling, since the ground state and the further runs with it and without it don't all have the same net moment, which may or may not be the coupling's doing."]}}